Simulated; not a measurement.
{"molecule": "FeH(CO)2", "what": "The cross section and rate for the ionisation of dicarbonylhydridoiron by electrons, with its polarisability, in the gas", "formula": "C2HFeO2", "ligands": {"CO": "carbonyl"}, "about": "Each species is calculated as one molecule in vacuum, in its lowest form found. Molecules are chosen to fill series, and some have never been made.", "series": ["The ions of MH(CO)2, in the gas", "The ions of Fe(CO)2X, in the gas", "The ions of FeHₙ(CO)2, in the gas", "The ions of FeH(CO)ₙ, in the gas"], "method": {"structure": "The lowest form found of the neutral, a quartet, from starts that the learned potential OrbMol-v2 proposed. It was relaxed in ωB97X-D3(BJ), in PySCF.", "cross_section": "The binary-encounter-Bethe (BEB) model of Kim and Rudd (Phys. Rev. A 50, 3954), a formula with no fitted constant, on the binding and kinetic energies of Hartree–Fock orbitals from PySCF 2.15.1. Those are in def2-TZVP. The level with the largest share (55%) of the orbital that ωB97X-D3(BJ)'s ion lacks is moved to ωB97M-V's vertical ionisation energy, as is any that lies above that, and the others keep Hartree–Fock's energies, which are often too deep. The rates depend strongly on those levels, so they're rougher than the peak. It's the total over all the ions that a collision gives, but leaves out excitation followed by autoionisation. Orbitals of like energies are listed together. Atoms beyond Ne have that basis uncontracted, and SBKJC core potentials, after Huo and Kim (Chem. Phys. Lett. 319, 576). Ionisation from those cores is left out.", "on_G₀W₀'s_levels": "The same sum, on ωB97X-D3(BJ)'s orbitals in that basis, with their binding energies from PySCF's G₀W₀ (density-fitted, by analytic continuation), and with no level moved. Each estimates a band of the photoelectron spectrum, without spin–orbit coupling, though beyond about 20 eV a real band often breaks up into satellites. Levels that DFT puts deeper than 40 eV only keep DFT's energies, and are marked so. A level's make-up is Löwdin's, in the free atoms' orbitals. Each spin has levels of its own, which only roughly stand for the ion's multiplets.", "dipole_and_polarisability": "ωB97M-V without its VV10 term, in PySCF, with all electrons in x2c-TZVPPall and diffuse functions. The polarisability is the electronic part alone, from the dipole in small static fields."}, "checks_against_measurements": ["On 1 measured peak cross section of a transition metal's compound, BEB on Hartree–Fock's levels is off by 0.30 Å² (2.0%), but that is too few to judge. BEB on G₀W₀'s levels is off by 9.7%.", "The rates, and the cross sections away from the peak, aren't checked.", "On 23 measured first photoelectron bands of transition metals' compounds (mostly closed shells), G₀W₀ is off by a mean of 0.25 eV (2.6%) and at most 0.7 eV, which passes the limit of 5% that was set beforehand. Their deeper levels aren't checked.", "On 16 measured polarisabilities (of hydrides, halides, three metallocenes and OsO4), ωB97M-V is off by a mean of 0.31 Å³ (3.6%), which passes the limit of 6% that was set beforehand, as do its trends. It had no case like this one, so this counts as unchecked."], "doubts": ["Some of these results are doubtful; see the notes after them."], "vertical_ionisation_energy_eV": {"ωB97M-V": 7.89, "PBE0-D3(BJ)": 8.01, "r²SCAN-D4": 8.23, "B2GP-PLYP-D3(BJ)": 7.89, "CCSD(T)": 7.81}, "Hartree–Fock_orbitals_[binding_eV,kinetic_eV,electrons]": [[6.9, 46.5, 1, "moved to the ionisation energy"], [10.1, 26.4, 1], [11.2, 20.8, 1], [12.2, 167.2, 1], [14.3, 94.0, 1], [15.4, 60.9, 1], [15.9, 78.3, 1], [16.3, 52.1, 1], [16.6, 129.6, 1], [16.7, 162.2, 1], [17.1, 50.1, 1], [18.0, 55.8, 1], [18.1, 127.3, 1], [18.7, 116.2, 2], [18.7, 135.7, 1], [18.8, 51.8, 3], [19.2, 121.5, 1], [20.3, 105.0, 1], [20.9, 86.7, 1], [21.6, 65.4, 1], [23.3, 70.7, 2], [40.0, 77.8, 2], [42.6, 78.4, 2], [67.9, 102.4, 1], [69.5, 102.6, 2], [80.5, 105.0, 2], [82.3, 106.2, 1], [110.4, 55.8, 1], [120.6, 56.8, 1], [309.3, 436.1, 4], [562.3, 794.4, 4]], "BEB_cross_section_Å²": {"8 eV": 0.0097, "10 eV": 0.195, "12 eV": 0.556, "15 eV": 1.2, "20 eV": 2.44, "30 eV": 4.95, "50 eV": 7.35, "70 eV": 8.17, "100 eV": 8.39, "200 eV": 7.35, "500 eV": 4.75, "1000 eV": 3.01}, "its_peak": {"eV": 95, "Å²": 8.4}, "BEB_rate_coefficient_for_Maxwellian_electrons_m³_per_s": {"kT = 2 eV": {"with_the_methods'_highest_and_lowest_ionisation_energies": [2.5e-16, 3e-16]}, "kT = 3 eV": {"with_the_methods'_highest_and_lowest_ionisation_energies": [1.7e-15, 1.9e-15]}, "kT = 5 eV": {"with_the_methods'_highest_and_lowest_ionisation_energies": [9.7e-15]}, "kT = 10 eV": {"with_the_methods'_highest_and_lowest_ionisation_energies": [5e-14, 5.2e-14]}}, "on_G₀W₀'s_levels": {"G₀W₀_levels_[binding_eV,kinetic_eV,electrons,make-up]": [[7.6, 84.8, 1, "41% Fe 3d, 20% H 1s"], [8.0, 158.3, 1, "89% Fe 3d"], [8.5, 54.2, 1, "46% H 1s"], [9.8, 65.0, 1, "53% H 1s, 36% Fe 3d"], [9.8, 156.8, 1, "70% Fe 3d"], [10.2, 178.3, 1, "94% Fe 3d"], [10.7, 144.2, 1, "74% Fe 3d"], [11.1, 162.5, 1, "85% Fe 3d"], [11.3, 188.7, 1, "97% Fe 3d"], [15.3, 53.2, 1, "41% C 2s, 30% C 2p"], [15.6, 74.3, 1, "29% C 2s, 25% Fe 3d"], [16.3, 48.2, 1, "29% C 2p, 26% O 2p"], [16.6, 55.0, 9, "63% O 2p, 28% C 2p"], [19.7, 69.6, 4, "52% O 2p, 20% C 2s"], [35.7, 79.4, 4, "57% O 2s"], [61.2, 102.7, 3, "99% Fe 3p", "DFT's"], [65.6, 104.3, 3, "99% Fe 3p", "DFT's"], [96.7, 55.7, 1, "98% Fe 3s", "DFT's"], [100.7, 56.3, 1, "98% Fe 3s", "DFT's"], [283.4, 435.4, 4, "99% C 1s", "DFT's"], [526.0, 793.7, 4, "100% O 1s", "DFT's"]], "BEB_cross_section_Å²": {"8 eV": 0.0219, "10 eV": 0.328, "12 eV": 0.858, "15 eV": 1.65, "20 eV": 3.32, "30 eV": 6.33, "50 eV": 9.17, "70 eV": 10.2, "100 eV": 10.5, "200 eV": 9.18, "500 eV": 5.94, "1000 eV": 3.76}, "its_peak": {"eV": 96, "Å²": 10.5}, "BEB_rate_coefficient_for_Maxwellian_electrons_m³_per_s": {"kT = 2 eV": 4.3e-16, "kT = 3 eV": 2.6e-15, "kT = 5 eV": 1.4e-14, "kT = 10 eV": 6.7e-14}, "agreement": "Its first level, at 7.62 eV, is 3% below ωB97M-V's vertical ionisation energy. Its peak is 25% above that on Hartree–Fock's levels, and its rate at kT = 3 eV is 42% above theirs."}, "in_ωB97M-V": {"dipole_moment_D": 2.63, "mean_polarisability_Å³": 10.6}, "atoms_in_ωB97X-D3(BJ)_Å": "Fe 0.000 0.000 0.000; H 0.696 0.964 -1.124; C 1.392 -0.275 1.350; O 2.295 -0.331 2.031; C -1.632 -0.913 0.445; O -2.624 -1.424 0.645", "notes_on_the_results": {"doubts": ["Hartree–Fock's electronic state is only partly like DFT's, so the sum on its levels is rougher than usual.", "The methods disagree on the spin of FeH(CO)2: the doublet is lower in r²SCAN-D4 and B2GP-PLYP-D3(BJ), by up to 0.33 eV. The relaxed FeH(CO)2 is taken as the quartet in every method.", "In the reference determinant of B2GP-PLYP-D3(BJ), FeH(CO)2 is a mixture of spins (⟨S²⟩ is 4.09, against 3.75 for a pure quartet), which makes B2GP-PLYP-D3(BJ) less sure."]}, "run_times": ["ωB97X-D3(BJ) relaxations of a neutral species, with its vibrations, and its single points in four functionals and with spin–orbit coupling, and its ions at that structure, its Hartree–Fock orbitals and its dipole in small fields, in PySCF (6 atoms): 904 s on 4 vCPUs (AMD EPYC).", "ωB97X-D3(BJ) single points of a neutral and its cation, with the neutral's Hartree–Fock orbitals and G0W0 levels, in PySCF (6 atoms): 104 s on 4 vCPUs (Intel Xeon)."]}